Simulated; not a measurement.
{"formula": "NiCr5O9", "space_group": "P-3", "property": "magnetic ordering temperature, exchange couplings and magnons", "method": {"name": "r²SCAN linear response, with a classical Monte Carlo", "program": "The DFT code and UppASD 6.0.2"}, "notes": ["These values belong to the calculated collinear order, which may well not be the real one, and another order would have others.", "The spins are turned slightly, with all the electrons free to relax, and the energy is mapped on E = −Σ J e·e over pairs of unit vectors, so a positive J favours parallel spins.", "The response leaves out the U with which the crystal was relaxed.", "The model leaves out anisotropy, which can hold a collinear order against a small gain.", "The Curie–Weiss temperature is much rougher than an ordering temperature, and can have the wrong sign where couplings compete.", "A coupling's neighbours are the number of such pairs that an atom of its first site has, on average.", "An element's sites are numbered as they come in the structure.", "The remaining notes are on the crystal's structure and ground state.", "A non-collinear magnetic order, of which none was calculated, may be lower.", "In our tests on oxides, the gap in r²SCAN with a U missed measured ones by 0.5 eV on average, and was about as often too wide as too narrow.", "r²SCAN+U can choose the wrong magnetic order, or give one to a crystal that really has none."], "caution": "Some of these results are doubtful; see the notes after them.", "structure": {"cell": {"a": 4.961, "c": 13.616}, "sites": [["Ni", "2d", "1/3", "2/3", 0.0208], ["Cr", "2c", 0, 0, 0.1489], ["Cr", "2c", 0, 0, 0.3472], ["Cr", "2d", "1/3", "2/3", 0.3185], ["Cr", "2d", "1/3", "2/3", 0.5141], ["Cr", "2d", "1/3", "2/3", 0.822], ["O", "6g", 0.0007, 0.3039, 0.7502], ["O", "6g", 0.0305, 0.6835, 0.9123], ["O", "6g", 0.0274, 0.3612, 0.4164]], "relaxed_in": "r²SCAN+U (U = 2.4 eV on Ni and 1 eV on Cr)", "starting_structure": "a calculated one from the Open Quantum Materials Database"}, "values": {"neel_temperature_K": null, "mean_field_temperature_K": null, "curie_weiss_temperature_K": -189, "model_keeps_the_order": false, "magnon_bandwidth_meV": null, "mean_spins_with_what_they_induce_μB": {"Ni": 1.84, "Cr1": 2.24, "Cr2": 2.83, "Cr3": 2.87, "Cr4": 2.86, "Cr5": 2.82}, "chief_couplings": [{"pair": "Cr3–Cr4", "distance_Å": 2.66, "neighbours": 1, "spins": "opposed", "J_meV": -21.2}, {"pair": "Cr1–Cr2", "distance_Å": 2.7, "neighbours": 1, "spins": "opposed", "J_meV": -11.2}, {"pair": "Ni–Cr5", "distance_Å": 2.71, "neighbours": 1, "spins": "parallel", "J_meV": -3.8}, {"pair": "Ni–Cr5", "distance_Å": 3.58, "neighbours": 3, "spins": "opposed", "J_meV": -8.0}, {"pair": "Cr4–Cr4", "distance_Å": 2.89, "neighbours": 3, "spins": "opposed", "J_meV": -16.3}, {"pair": "Cr2–Cr3", "distance_Å": 2.89, "neighbours": 3, "spins": "opposed", "J_meV": -16.4}, {"pair": "Cr1–Cr5", "distance_Å": 2.89, "neighbours": 3, "spins": "parallel", "J_meV": -4.3}, {"pair": "Ni–Cr1", "distance_Å": 3.35, "neighbours": 3, "spins": "opposed", "J_meV": -23.5}, {"pair": "Cr1–Cr3", "distance_Å": 3.68, "neighbours": 3, "spins": "parallel", "J_meV": 5.3}, {"pair": "Ni–Ni", "distance_Å": 2.92, "neighbours": 3, "spins": "opposed", "J_meV": 4.4}]}, "ground_state": {"method": "r²SCAN+U", "program": "dft", "energy_above_hull_meV_per_atom": 20, "magnetic_order": "antiferromagnetic"}, "notes_on_the_results": {"notes": ["In this calculation it has a gap of only 0.07 eV. That is judged on a k-mesh, between whose points so narrow a gap may close.", "All of one atom's couplings add up to: Ni +80.2, Cr1 +92.9, Cr2 +62.0, Cr3 +103, Cr4 +81.2, Cr5 +16.7 meV. In such a sum each counts as positive where it favours this order. The model fades them out between 7 and 14 Å, and each sum is of the faded ones, though the chief couplings are given whole. In the model, parallel spins lie 64 meV per spin above this order, with the structure held.", "Cooled in UppASD, the model ends in a spiral or canted state, 1.2 meV per spin below this order. That gain is 3.3% of the cooled state's energy. In that state the Ni–Ni pairs at 2.92 Å that are opposed in this order have a mean cosine of +1.00, and the Cr1–Cr1 pairs at 6.41 Å that are opposed in this order have a mean cosine of +1.00.", "In a classical Monte Carlo (UppASD) the cooled state orders at 228 K, against 343 K in mean field. Since that state isn't the collinear order that was calculated, neither of its temperatures is given as a value. Couplings from small turns may not hold so far from the calculated order, so they suggest only that turning some spins would lower it.", "The response is on a k-mesh of 324 points, with a smearing of 0.1 eV. The DFT code warned that this smearing is too wide for a gap on that mesh, so the couplings may be far from those at 0 K.", "With the same couplings, quantum spins that all had one S would have mean-field and Curie–Weiss temperatures (S + 1)/S times as large as these classical ones. But the model's moments differ in size, and if the real spins do too, no such factor holds.", "For Cr, Mn, Fe and Ni, r²SCAN's couplings are usually too strong (judging by Alaei et al., arXiv:2504.15764). Classical spins order too low, which partly hides that in the temperature."]}, "run_times": {"this_property": ["r²SCAN single point (30 atoms, 75 k-points, spin-polarised, light settings): 35 s on 16 vCPUs (AMD EPYC).", "r²SCAN single point with exchange couplings (30 atoms, 324 k-points, spin-polarised): 9.3 min on 60 vCPUs (Intel Xeon).", "UppASD, classical Heisenberg Monte Carlo temperature scan with the model's ground state (12 spins and 2,928 couplings per cell, supercells of some thousands of spins): 14 min on 2 vCPUs (AMD EPYC).", "Together these used 9.9 vCPU-hours."]}}